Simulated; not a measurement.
{"series": "on several surfaces: first ZnMe₂ binds at X–H and loses Me as CH₄; and in this step H₂O replaces the grafted group's Me with OH, releasing CH₄", "what_changes": "the surface", "about": "These values are gathered from the members' own records, and the series may have further members that aren't given here. A pair of members is compared in the methods that have both. The methods disagree on it if two put it in opposite orders, each by more than any stated margin, and it's otherwise too close to tell if one is within that margin. Signs are counted likewise. A percentage is null where the mean size is within the margin. Agreement between methods doesn't show that they're right.", "quantities": [{"quantity": "the barrier from the lowest earlier minimum on the surface to the saddle, in eV", "methods_and_checks": ["Plane-wave PAW DFT on slabs in the DFT code, with no zero-point terms. A learned potential proposed the structures, r²SCAN+rVV10 converged them, and any other method is a single point on those. This sort of step missed our check against measurements. Against 4 measured apparent activation energies, of silanes with silica's OH and of water with Al–CH₃, with zero-point terms added, r²SCAN+rVV10 was off by 0.27 eV on average (31% of their mean size), and too low in 2. On the same structures the error was 0.26 eV (30%) in HSE06-D3(BJ), 0.28 eV (33%) in rev-vdW-DF2, 0.48 eV (56%) in RPBE. Of 5 differences over 0.3 eV between those cases, r²SCAN+rVV10 had the right sign in 3, and was off by 0.45 eV (55%) on average. One reference was measured in supercritical CO₂, and one is our slope through two measured rates. No barrier of a metal precursor, or on a nitride, was checked. As a rough test of energies, one molecule's ligand exchanges in r²SCAN+rVV10 released this share of a whole cycle's measured heat, which includes the film's condensation: 72% for Al₂O₃. RPBE has no dispersion term, so can put a state that dispersion binds, as it does a large adsorbed molecule, far too high. The methods' agreement is therefore also counted without it."], "members": [{"member": "hydroxylated bixbyite In₂O₃(111), with 3.4 bridging OH per nm²", "r²SCAN+rVV10": 1.34, "HSE06-D3(BJ)": 1.46, "rev-vdW-DF2": 1.45, "RPBE": 1.66, "ωB97M-V": 1.48}, {"member": "hydroxylated rutile SnO₂(110), with 4.7 terminal OH and 4.7 bridging OH per nm²", "note": "Its own record lists a doubt.", "r²SCAN+rVV10": 1.1, "HSE06-D3(BJ)": 1.14, "rev-vdW-DF2": 1.12, "RPBE": 1.17}, {"member": "hydroxylated wurtzite ZnO(0001), with 5.6 bridging OH per nm²", "r²SCAN+rVV10": 0.99, "HSE06-D3(BJ)": 1.04, "rev-vdW-DF2": 0.97, "RPBE": 1.06, "ωB97M-V": 1.12}, {"member": "hydroxylated β-Ga₂O₃(010), with 5.8 terminal OH and 5.8 bridging OH per nm²", "r²SCAN+rVV10": 1.09, "HSE06-D3(BJ)": 1.18, "rev-vdW-DF2": 1.14, "RPBE": 1.18, "ωB97M-V": 1.21}], "agreement": {"margin": 0.03, "all methods but RPBE": {"on_each_member's_sign": {"agree": 4, "disagree": 0}, "on_each_pair's_order": {"agree": 5, "disagree": 0, "too_close_to_tell": 1}}, "all methods": {"on_each_member's_sign": {"agree": 4, "disagree": 0}, "on_each_pair's_order": {"agree": 5, "disagree": 0, "too_close_to_tell": 1}}, "HSE06-D3(BJ) against r²SCAN+rVV10": {"on_each_member's_sign": {"agree": 4, "disagree": 0}, "on_each_pair's_order": {"agree": 5, "disagree": 0, "too_close_to_tell": 1}, "mean_difference": 0.075, "mean_absolute_difference_as_percent_of_the_mean_size": 6.6, "mean_absolute_difference_in_changes_between_members_as_percent_of_their_mean_size": 26.4}, "rev-vdW-DF2 against r²SCAN+rVV10": {"on_each_member's_sign": {"agree": 4, "disagree": 0}, "on_each_pair's_order": {"agree": 5, "disagree": 0, "too_close_to_tell": 1}, "mean_difference": 0.04, "mean_absolute_difference_as_percent_of_the_mean_size": 4.4, "mean_absolute_difference_in_changes_between_members_as_percent_of_their_mean_size": 39.6}, "ωB97M-V against r²SCAN+rVV10": {"on_each_member's_sign": {"agree": 3, "disagree": 0}, "on_each_pair's_order": {"agree": 3, "disagree": 0}, "mean_difference": 0.13, "mean_absolute_difference_as_percent_of_the_mean_size": 11.4, "mean_absolute_difference_in_changes_between_members_as_percent_of_their_mean_size": 5.7}, "RPBE against r²SCAN+rVV10": {"on_each_member's_sign": {"agree": 4, "disagree": 0}, "on_each_pair's_order": {"agree": 5, "disagree": 0, "too_close_to_tell": 1}, "mean_difference": 0.137, "mean_absolute_difference_as_percent_of_the_mean_size": 12.2, "mean_absolute_difference_in_changes_between_members_as_percent_of_their_mean_size": 72.6}}}, {"quantity": "the largest rise on the whole way from the reactants to the products, any desorption included, in eV", "methods_and_checks": ["Plane-wave PAW DFT on slabs in the DFT code, with no zero-point terms. A learned potential proposed the structures, r²SCAN+rVV10 converged them, and any other method is a single point on those. This sort of step missed our check against measurements. Against 4 measured apparent activation energies, of silanes with silica's OH and of water with Al–CH₃, with zero-point terms added, r²SCAN+rVV10 was off by 0.27 eV on average (31% of their mean size), and too low in 2. On the same structures the error was 0.26 eV (30%) in HSE06-D3(BJ), 0.28 eV (33%) in rev-vdW-DF2, 0.48 eV (56%) in RPBE. Of 5 differences over 0.3 eV between those cases, r²SCAN+rVV10 had the right sign in 3, and was off by 0.45 eV (55%) on average. One reference was measured in supercritical CO₂, and one is our slope through two measured rates. No barrier of a metal precursor, or on a nitride, was checked. As a rough test of energies, one molecule's ligand exchanges in r²SCAN+rVV10 released this share of a whole cycle's measured heat, which includes the film's condensation: 72% for Al₂O₃. RPBE has no dispersion term, so can put a state that dispersion binds, as it does a large adsorbed molecule, far too high. The methods' agreement is therefore also counted without it."], "members": [{"member": "hydroxylated bixbyite In₂O₃(111), with 3.4 bridging OH per nm²", "r²SCAN+rVV10": 1.34, "HSE06-D3(BJ)": 1.46, "rev-vdW-DF2": 1.45, "RPBE": 1.66, "ωB97M-V": 1.48}, {"member": "hydroxylated rutile SnO₂(110), with 4.7 terminal OH and 4.7 bridging OH per nm²", "note": "Its own record lists a doubt.", "r²SCAN+rVV10": 1.1, "HSE06-D3(BJ)": 1.14, "rev-vdW-DF2": 1.12, "RPBE": 1.17}, {"member": "hydroxylated wurtzite ZnO(0001), with 5.6 bridging OH per nm²", "r²SCAN+rVV10": 0.99, "HSE06-D3(BJ)": 1.04, "rev-vdW-DF2": 0.97, "RPBE": 1.06, "ωB97M-V": 1.12}, {"member": "hydroxylated β-Ga₂O₃(010), with 5.8 terminal OH and 5.8 bridging OH per nm²", "r²SCAN+rVV10": 1.09, "HSE06-D3(BJ)": 1.18, "rev-vdW-DF2": 1.14, "RPBE": 1.18, "ωB97M-V": 1.21}], "agreement": {"margin": 0.03, "all methods but RPBE": {"on_each_member's_sign": {"agree": 4, "disagree": 0}, "on_each_pair's_order": {"agree": 5, "disagree": 0, "too_close_to_tell": 1}}, "all methods": {"on_each_member's_sign": {"agree": 4, "disagree": 0}, "on_each_pair's_order": {"agree": 5, "disagree": 0, "too_close_to_tell": 1}}, "HSE06-D3(BJ) against r²SCAN+rVV10": {"on_each_member's_sign": {"agree": 4, "disagree": 0}, "on_each_pair's_order": {"agree": 5, "disagree": 0, "too_close_to_tell": 1}, "mean_difference": 0.075, "mean_absolute_difference_as_percent_of_the_mean_size": 6.6, "mean_absolute_difference_in_changes_between_members_as_percent_of_their_mean_size": 26.4}, "rev-vdW-DF2 against r²SCAN+rVV10": {"on_each_member's_sign": {"agree": 4, "disagree": 0}, "on_each_pair's_order": {"agree": 5, "disagree": 0, "too_close_to_tell": 1}, "mean_difference": 0.04, "mean_absolute_difference_as_percent_of_the_mean_size": 4.4, "mean_absolute_difference_in_changes_between_members_as_percent_of_their_mean_size": 39.6}, "ωB97M-V against r²SCAN+rVV10": {"on_each_member's_sign": {"agree": 3, "disagree": 0}, "on_each_pair's_order": {"agree": 3, "disagree": 0}, "mean_difference": 0.13, "mean_absolute_difference_as_percent_of_the_mean_size": 11.4, "mean_absolute_difference_in_changes_between_members_as_percent_of_their_mean_size": 5.7}, "RPBE against r²SCAN+rVV10": {"on_each_member's_sign": {"agree": 4, "disagree": 0}, "on_each_pair's_order": {"agree": 5, "disagree": 0, "too_close_to_tell": 1}, "mean_difference": 0.137, "mean_absolute_difference_as_percent_of_the_mean_size": 12.2, "mean_absolute_difference_in_changes_between_members_as_percent_of_their_mean_size": 72.6}}}, {"quantity": "the saddle's energy from the gas, in eV", "methods_and_checks": ["Plane-wave PAW DFT on slabs in the DFT code, with no zero-point terms. A learned potential proposed the structures, r²SCAN+rVV10 converged them, and any other method is a single point on those. This sort of step missed our check against measurements. Against 4 measured apparent activation energies, of silanes with silica's OH and of water with Al–CH₃, with zero-point terms added, r²SCAN+rVV10 was off by 0.27 eV on average (31% of their mean size), and too low in 2. On the same structures the error was 0.26 eV (30%) in HSE06-D3(BJ), 0.28 eV (33%) in rev-vdW-DF2, 0.48 eV (56%) in RPBE. Of 5 differences over 0.3 eV between those cases, r²SCAN+rVV10 had the right sign in 3, and was off by 0.45 eV (55%) on average. One reference was measured in supercritical CO₂, and one is our slope through two measured rates. No barrier of a metal precursor, or on a nitride, was checked. As a rough test of energies, one molecule's ligand exchanges in r²SCAN+rVV10 released this share of a whole cycle's measured heat, which includes the film's condensation: 72% for Al₂O₃. RPBE has no dispersion term, so can put a state that dispersion binds, as it does a large adsorbed molecule, far too high. The methods' agreement is therefore also counted without it."], "members": [{"member": "hydroxylated bixbyite In₂O₃(111), with 3.4 bridging OH per nm²", "r²SCAN+rVV10": 0.21, "HSE06-D3(BJ)": 0.44, "rev-vdW-DF2": 0.5, "RPBE": 1.2, "ωB97M-V": 0.44}, {"member": "hydroxylated rutile SnO₂(110), with 4.7 terminal OH and 4.7 bridging OH per nm²", "note": "Its own record lists a doubt.", "r²SCAN+rVV10": 0.2, "HSE06-D3(BJ)": 0.29, "rev-vdW-DF2": 0.41, "RPBE": 0.92}, {"member": "hydroxylated wurtzite ZnO(0001), with 5.6 bridging OH per nm²", "r²SCAN+rVV10": -0.2, "HSE06-D3(BJ)": -0.11, "rev-vdW-DF2": -0.06, "RPBE": 0.5, "ωB97M-V": 0.07}, {"member": "hydroxylated β-Ga₂O₃(010), with 5.8 terminal OH and 5.8 bridging OH per nm²", "r²SCAN+rVV10": 0.17, "HSE06-D3(BJ)": 0.41, "rev-vdW-DF2": 0.4, "RPBE": 1.09, "ωB97M-V": 0.44}], "agreement": {"margin": 0.03, "all methods but RPBE": {"on_each_member's_sign": {"agree": 3, "disagree": 1}, "on_each_pair's_order": {"agree": 3, "disagree": 0, "too_close_to_tell": 3}}, "all methods": {"on_each_member's_sign": {"agree": 3, "disagree": 1}, "on_each_pair's_order": {"agree": 3, "disagree": 0, "too_close_to_tell": 3}}, "HSE06-D3(BJ) against r²SCAN+rVV10": {"on_each_member's_sign": {"agree": 4, "disagree": 0}, "on_each_pair's_order": {"agree": 3, "disagree": 0, "too_close_to_tell": 3}, "mean_difference": 0.162, "mean_absolute_difference_as_percent_of_the_mean_size": 83.3, "mean_absolute_difference_in_changes_between_members_as_percent_of_their_mean_size": 46.8}, "rev-vdW-DF2 against r²SCAN+rVV10": {"on_each_member's_sign": {"agree": 4, "disagree": 0}, "on_each_pair's_order": {"agree": 4, "disagree": 0, "too_close_to_tell": 2}, "mean_difference": 0.217, "mean_absolute_difference_as_percent_of_the_mean_size": 111.5, "mean_absolute_difference_in_changes_between_members_as_percent_of_their_mean_size": 37.3}, "ωB97M-V against r²SCAN+rVV10": {"on_each_member's_sign": {"agree": 2, "disagree": 1}, "on_each_pair's_order": {"agree": 2, "disagree": 0, "too_close_to_tell": 1}, "mean_difference": 0.257, "mean_absolute_difference_as_percent_of_the_mean_size": 132.8, "mean_absolute_difference_in_changes_between_members_as_percent_of_their_mean_size": 9.8}, "RPBE against r²SCAN+rVV10": {"on_each_member's_sign": {"agree": 3, "disagree": 1}, "on_each_pair's_order": {"agree": 4, "disagree": 0, "too_close_to_tell": 2}, "mean_difference": 0.833, "mean_absolute_difference_as_percent_of_the_mean_size": 426.9, "mean_absolute_difference_in_changes_between_members_as_percent_of_their_mean_size": 84.9}}}, {"quantity": "the adsorption energy, in eV", "methods_and_checks": ["Plane-wave PAW DFT on slabs in the DFT code, with no zero-point terms. A learned potential proposed the structures, r²SCAN+rVV10 converged them, and any other method is a single point on those. This sort of step missed our check against measurements. Against 4 measured apparent activation energies, of silanes with silica's OH and of water with Al–CH₃, with zero-point terms added, r²SCAN+rVV10 was off by 0.27 eV on average (31% of their mean size), and too low in 2. On the same structures the error was 0.26 eV (30%) in HSE06-D3(BJ), 0.28 eV (33%) in rev-vdW-DF2, 0.48 eV (56%) in RPBE. Of 5 differences over 0.3 eV between those cases, r²SCAN+rVV10 had the right sign in 3, and was off by 0.45 eV (55%) on average. One reference was measured in supercritical CO₂, and one is our slope through two measured rates. No barrier of a metal precursor, or on a nitride, was checked. As a rough test of energies, one molecule's ligand exchanges in r²SCAN+rVV10 released this share of a whole cycle's measured heat, which includes the film's condensation: 72% for Al₂O₃. RPBE has no dispersion term, so can put a state that dispersion binds, as it does a large adsorbed molecule, far too high. The methods' agreement is therefore also counted without it."], "members": [{"member": "hydroxylated bixbyite In₂O₃(111), with 3.4 bridging OH per nm²", "r²SCAN+rVV10": -1.12, "HSE06-D3(BJ)": -1.02, "rev-vdW-DF2": -0.95, "RPBE": -0.46, "ωB97M-V": -1.04}, {"member": "hydroxylated rutile SnO₂(110), with 4.7 terminal OH and 4.7 bridging OH per nm²", "note": "Its own record lists a doubt.", "r²SCAN+rVV10": -0.91, "HSE06-D3(BJ)": -0.84, "rev-vdW-DF2": -0.71, "RPBE": -0.25}, {"member": "hydroxylated wurtzite ZnO(0001), with 5.6 bridging OH per nm²", "note": "In its adsorbed state a bond of the surface's own has already changed.", "r²SCAN+rVV10": -1.19, "HSE06-D3(BJ)": -1.16, "rev-vdW-DF2": -1.03, "RPBE": -0.56, "ωB97M-V": -1.06}, {"member": "hydroxylated β-Ga₂O₃(010), with 5.8 terminal OH and 5.8 bridging OH per nm²", "r²SCAN+rVV10": -0.92, "HSE06-D3(BJ)": -0.77, "rev-vdW-DF2": -0.74, "RPBE": -0.09, "ωB97M-V": -0.77}], "agreement": {"margin": 0.03, "all methods but RPBE": {"on_each_member's_sign": {"agree": 4, "disagree": 0}, "on_each_pair's_order": {"agree": 4, "disagree": 0, "too_close_to_tell": 2}}, "all methods": {"on_each_member's_sign": {"agree": 4, "disagree": 0}, "on_each_pair's_order": {"agree": 4, "disagree": 0, "too_close_to_tell": 2}}, "HSE06-D3(BJ) against r²SCAN+rVV10": {"on_each_member's_sign": {"agree": 4, "disagree": 0}, "on_each_pair's_order": {"agree": 5, "disagree": 0, "too_close_to_tell": 1}, "mean_difference": 0.0875, "mean_absolute_difference_as_percent_of_the_mean_size": 8.5, "mean_absolute_difference_in_changes_between_members_as_percent_of_their_mean_size": 37.5}, "rev-vdW-DF2 against r²SCAN+rVV10": {"on_each_member's_sign": {"agree": 4, "disagree": 0}, "on_each_pair's_order": {"agree": 5, "disagree": 0, "too_close_to_tell": 1}, "mean_difference": 0.178, "mean_absolute_difference_as_percent_of_the_mean_size": 17.1, "mean_absolute_difference_in_changes_between_members_as_percent_of_their_mean_size": 12.5}, "ωB97M-V against r²SCAN+rVV10": {"on_each_member's_sign": {"agree": 3, "disagree": 0}, "on_each_pair's_order": {"agree": 2, "disagree": 0, "too_close_to_tell": 1}, "mean_difference": 0.12, "mean_absolute_difference_as_percent_of_the_mean_size": 11.1, "mean_absolute_difference_in_changes_between_members_as_percent_of_their_mean_size": 25.9}, "RPBE against r²SCAN+rVV10": {"on_each_member's_sign": {"agree": 4, "disagree": 0}, "on_each_pair's_order": {"agree": 5, "disagree": 0, "too_close_to_tell": 1}, "mean_difference": 0.695, "mean_absolute_difference_as_percent_of_the_mean_size": 67.1, "mean_absolute_difference_in_changes_between_members_as_percent_of_their_mean_size": 57.7}}}, {"quantity": "the reaction energy, in eV", "methods_and_checks": ["Plane-wave PAW DFT on slabs in the DFT code, with no zero-point terms. A learned potential proposed the structures, r²SCAN+rVV10 converged them, and any other method is a single point on those. This sort of step missed our check against measurements. Against 4 measured apparent activation energies, of silanes with silica's OH and of water with Al–CH₃, with zero-point terms added, r²SCAN+rVV10 was off by 0.27 eV on average (31% of their mean size), and too low in 2. On the same structures the error was 0.26 eV (30%) in HSE06-D3(BJ), 0.28 eV (33%) in rev-vdW-DF2, 0.48 eV (56%) in RPBE. Of 5 differences over 0.3 eV between those cases, r²SCAN+rVV10 had the right sign in 3, and was off by 0.45 eV (55%) on average. One reference was measured in supercritical CO₂, and one is our slope through two measured rates. No barrier of a metal precursor, or on a nitride, was checked. As a rough test of energies, one molecule's ligand exchanges in r²SCAN+rVV10 released this share of a whole cycle's measured heat, which includes the film's condensation: 72% for Al₂O₃. RPBE has no dispersion term, so can put a state that dispersion binds, as it does a large adsorbed molecule, far too high. The methods' agreement is therefore also counted without it."], "members": [{"member": "hydroxylated bixbyite In₂O₃(111), with 3.4 bridging OH per nm²", "r²SCAN+rVV10": -0.68, "HSE06-D3(BJ)": -0.59, "rev-vdW-DF2": -0.61, "RPBE": -0.48, "ωB97M-V": -0.62}, {"member": "hydroxylated rutile SnO₂(110), with 4.7 terminal OH and 4.7 bridging OH per nm²", "note": "Its own record lists a doubt.", "r²SCAN+rVV10": -0.52, "HSE06-D3(BJ)": -0.41, "rev-vdW-DF2": -0.41, "RPBE": -0.26}, {"member": "hydroxylated wurtzite ZnO(0001), with 5.6 bridging OH per nm²", "r²SCAN+rVV10": -1.05, "HSE06-D3(BJ)": -0.95, "rev-vdW-DF2": -0.92, "RPBE": -0.64, "ωB97M-V": -0.93}, {"member": "hydroxylated β-Ga₂O₃(010), with 5.8 terminal OH and 5.8 bridging OH per nm²", "r²SCAN+rVV10": -1.35, "HSE06-D3(BJ)": -1.19, "rev-vdW-DF2": -1.2, "RPBE": -0.95, "ωB97M-V": -1.25}], "agreement": {"margin": 0.03, "all methods but RPBE": {"on_each_member's_sign": {"agree": 4, "disagree": 0}, "on_each_pair's_order": {"agree": 6, "disagree": 0}}, "all methods": {"on_each_member's_sign": {"agree": 4, "disagree": 0}, "on_each_pair's_order": {"agree": 6, "disagree": 0}}, "HSE06-D3(BJ) against r²SCAN+rVV10": {"on_each_member's_sign": {"agree": 4, "disagree": 0}, "on_each_pair's_order": {"agree": 6, "disagree": 0}, "mean_difference": 0.115, "mean_absolute_difference_as_percent_of_the_mean_size": 12.8, "mean_absolute_difference_in_changes_between_members_as_percent_of_their_mean_size": 7.7}, "rev-vdW-DF2 against r²SCAN+rVV10": {"on_each_member's_sign": {"agree": 4, "disagree": 0}, "on_each_pair's_order": {"agree": 6, "disagree": 0}, "mean_difference": 0.115, "mean_absolute_difference_as_percent_of_the_mean_size": 12.8, "mean_absolute_difference_in_changes_between_members_as_percent_of_their_mean_size": 9.1}, "ωB97M-V against r²SCAN+rVV10": {"on_each_member's_sign": {"agree": 3, "disagree": 0}, "on_each_pair's_order": {"agree": 3, "disagree": 0}, "mean_difference": 0.0933, "mean_absolute_difference_as_percent_of_the_mean_size": 9.1, "mean_absolute_difference_in_changes_between_members_as_percent_of_their_mean_size": 9.0}, "RPBE against r²SCAN+rVV10": {"on_each_member's_sign": {"agree": 4, "disagree": 0}, "on_each_pair's_order": {"agree": 6, "disagree": 0}, "mean_difference": 0.318, "mean_absolute_difference_as_percent_of_the_mean_size": 35.3, "mean_absolute_difference_in_changes_between_members_as_percent_of_their_mean_size": 26.9}}}]}